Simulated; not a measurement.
{"formula": "BaTe3", "space_group": "P-42_1m", "property": "Seebeck coefficient against doping and temperature", "of": {"carriers": "holes"}, "method": {"name": "Boltzmann equation at a constant relaxation time, on HSE06's bands with spin–orbit coupling, as our own script fitted them to its levels and r²SCAN's", "program": "The DFT code and BoltzTraP2 26.3.1"}, "notes": ["BoltzTraP2 interpolated the bands from 297 k-points that symmetry leaves distinct, and misses further points near the edges by about 2 meV.", "Each mass is that of one parabolic band with as many holes and the same conductivity or Seebeck coefficient.", "The values without an axis are for grains of all orientations side by side.", "While one sign of carrier conducts, the coefficient depends on how the relaxation time changes with energy, and not on its length. The second set of values has scattering in proportion to the density of states, which in doped crystals missed measurements by more, nearly always falling short, and sometimes had the wrong sign.", "Doping only moves the Fermi level in the static crystal's bands, which is crude at 10²¹ per cm³. Phonon drag and polarons are left out, and whether the crystal can be so doped or so heated isn't calculated.", "The remaining notes are on the crystal's structure and ground state.", "Without spin–orbit coupling, a narrow gap in r²SCAN+rVV10 of a compound of Sb, Te, Hg or Tl can be too wide as well as too narrow."], "caution": "Some of these results are doubtful; see the notes after them.", "structure": {"cell": {"a": 7.967, "c": 4.415}, "sites": [["Ba", "2a", 0, 0, 0], ["Te", "2c", 0, 0.5, 0.1175], ["Te", "4e", 0.2001, 0.7001, 0.4961]], "relaxed_in": "r²SCAN+rVV10", "starting_structure": "a calculated one from the Materials Project"}, "values": {"net_doping_per_cm3": [1e+18, 1e+19, 1e+20, 1e+21], "seebeck_coefficient_microvolt_per_K": {"300 K": [665, 467, 274, 104], "600 K": [747, 549, 351, 161], "900 K": [770, 587, 389, 193]}, "seebeck_coefficient_with_scattering_by_density_of_states_microvolt_per_K": {"300 K": [592, 395, 207, 87], "600 K": [708, 510, 315, 141], "900 K": [672, 560, 364, 175]}, "seebeck_coefficient_by_axis_microvolt_per_K": {"a": {"300 K": [667, 469, 276, 108], "600 K": [753, 554, 357, 168], "900 K": [777, 592, 395, 199]}, "c": {"300 K": [661, 463, 269, 92], "600 K": [731, 533, 335, 141], "900 K": [748, 568, 370, 174]}}, "conductivity_over_relaxation_time_1e18_per_ohm_m_s": {"300 K": [0.023, 0.23, 2.2, 18], "600 K": [0.018, 0.18, 1.8, 16], "900 K": [0.016, 0.16, 1.5, 14]}, "conductivity_over_relaxation_time_by_axis_1e18_per_ohm_m_s": {"a": {"300 K": [0.025, 0.24, 2.4, 19], "600 K": [0.02, 0.2, 1.9, 18], "900 K": [0.018, 0.18, 1.7, 17]}, "c": {"300 K": [0.02, 0.2, 1.9, 15], "600 K": [0.014, 0.14, 1.4, 12], "900 K": [0.012, 0.11, 1.1, 10]}}, "undoped_seebeck_coefficient_microvolt_per_K": {"900 K": -274}, "undoped_seebeck_coefficient_with_scattering_by_density_of_states_microvolt_per_K": {"900 K": -691}, "undoped_seebeck_coefficient_by_axis_microvolt_per_K": {"a": {"900 K": -226}, "c": {"900 K": -396}}, "undoped_conductivity_over_relaxation_time_1e18_per_ohm_m_s": {"900 K": 0.0029}, "undoped_conductivity_over_relaxation_time_by_axis_1e18_per_ohm_m_s": {"a": {"900 K": 0.0031}, "c": {"900 K": 0.0025}}, "undoped_carriers_of_each_sign_per_cm3": {"900 K": 6.1e+16}, "fermi_level_below_the_valence_band_top_eV": {"300 K": [-0.14, -0.08, -0.01, 0.07], "600 K": [-0.33, -0.21, -0.09, 0.05], "900 K": [-0.55, -0.37, -0.19, 0.01]}, "conductivity_mass_in_electron_masses": {"300 K": [1.2, 1.2, 1.3, 1.6], "600 K": [1.6, 1.6, 1.6, 1.8], "900 K": [1.8, 1.8, 1.8, 2.0]}, "seebeck_mass_in_electron_masses": {"300 K": [3.8, 3.8, 3.8, 3.8], "600 K": [3.6, 3.6, 3.6, 3.4], "900 K": [3.2, 3.2, 3.2, 3.0]}, "highest_power_factor_over_relaxation_time_1e10_W_per_m_K2_s": {"300 K": 23, "600 K": 41, "900 K": 54}, "doping_at_that_power_factor_per_cm3": {"300 K": 4e+20, "600 K": 9e+20, "900 K": 1e+21}, "seebeck_coefficient_at_that_power_factor_microvolt_per_K": {"300 K": 162, "600 K": 173, "900 K": 193}, "gap_of_these_bands_eV": 1.38}, "ground_state": {"method": "r²SCAN+rVV10", "program": "dft", "energy_above_hull_meV_per_atom": 0, "magnetic_order": "none"}, "notes_on_the_results": {"notes": ["The bands are r²SCAN's, corrected by a fit to HSE06's own levels at 37 k-points. Near the edges the fit misses a point that is left out of it by about 8 meV, on average.", "The bands have a gap of 1.38 eV, against a gap of 1.00 eV in r²SCAN with spin–orbit coupling.", "Within 0.3 eV of their top, the valence bands have maxima at a point near k = (0.44, 0, 0.23) (4 valleys), at Γ (one valley), at a point near k = (0.17, 0.17, 0.17) (8 valleys, with one spin, 0.03 eV lower), at a point near k = (0.1, 0.1, 0.5) (4 valleys, with one spin, 0.04 eV lower) and further off at other points. Here k is in the reciprocal axes of the conventional cell. Valleys with a barrier of under 15 meV between them count as one. Where the coupling parts the spins, a valley that is named for a point may lie beside it.", "The undoped crystal's own electrons and holes change the coefficient by 10 μV/K or more up to 10¹⁸ per cm³ at 900 K, and the second set's often at heavier doping and lower temperature too. Those values hang on the gap, and on giving electrons and holes the same relaxation time.", "The undoped values hang on the gap, and the coefficient above all on the assumption that electrons and holes have the same relaxation time. At 900 K they hold only for a perfect crystal, since a real one's defects can outnumber so few carriers. At 300 and 600 K the gap is too wide for the sums to give them.", "The highest power factor is sought among the dopings of 10¹⁷ to 10²¹ per cm³ that give the coefficient the carriers' own sign, and leave the Fermi level within 0.5 eV of the gap. At 900 K it is still rising at one of those limits."], "on_the_method": {"known_error": "In our only tests with gaps over 1 eV in r²SCAN, on three oxides and TiCoSb, whose gaps reach 2.2 eV, it fell short of all 14 measured coefficients, typically by a third."}}, "run_times": {"this_property": ["r²SCAN single point, 2 runs (8 atoms): 7 s (45 k-points) and 15 s (160 k-points) on 4 vCPUs (AMD EPYC).", "r²SCAN single point with band energies, 4 runs (8 atoms, 45 k-points): from 9 s (bands at 13 k-points) to 17 s (bands at 41 k-points) on 4 vCPUs (AMD EPYC), summing to 56 s.", "r²SCAN+SOC single point with band energies, 4 runs (8 atoms, 45 k-points): from 25 s (bands at 27 k-points) to 70 s (bands at 122 k-points) on 16 vCPUs (AMD EPYC), summing to 3.3 min.", "r²SCAN+SOC single point with band energies, 3 runs (8 atoms, 45 k-points): from 23 s (bands at 7 k-points) to 26 s (bands at 4 k-points) on 4 vCPUs (AMD EPYC), summing to 72 s.", "Gaussian-process model of a hybrid's correction to the bands, 3 runs: 1 to 3 s each on 4 vCPUs (Intel Xeon), summing to 6 s.", "HSE06+SOC single point with band energies, 2 runs (8 atoms, 16 k-points, light settings): 5.4 min (bands at 12 k-points) and 6.1 min (bands at 18 k-points) on 16 vCPUs (AMD EPYC).", "BoltzTraP2, band interpolation and Boltzmann transport (8 atoms, 22 bands, 297 irreducible k-points): 9 s on 4 vCPUs (Intel Xeon).", "BoltzTraP2, band interpolation and search for valleys (8 atoms, 22 bands, 297 irreducible k-points): 7 s on 4 vCPUs (Intel Xeon).", "Together these used 4.1 vCPU-hours."]}}